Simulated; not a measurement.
{"formula": "CsReF8", "space_group": "P4/nmm", "property": "electric field gradients and quadrupole couplings", "method": {"name": "r²SCAN", "program": "dft", "known_error": "In our tests on 74 crystals, 83 quadrupole couplings of various elements lay typically 10% from the measured ones, and within 25% four times in five, though small ones can be far off."}, "notes": ["The gradients are for atoms at rest. Vzz is the tensor's principal value of largest size. A coupling is the size of eQVzz/h, for the isotope's tabulated quadrupole moment Q (Stone, IAEA, INDC(NDS)-0833, 2021). A site's number counts its element's sites in the structure's order. The gradients are calculated with harder PAW data than usual, which can change the gradients at elements other than Re by about a tenth.", "Spin–orbit coupling is left out, which can move the gradients at and beside Re. In our tests it moved some heavy elements' by next to nothing, and Bi's in Bi₂Se₃ by over half.", "The remaining notes are on the crystal's structure and ground state.", "The gap of a halide in r²SCAN is typically 25 to 35% too narrow, by our tests."], "structure": {"origin_choice": 2, "cell": {"a": 7.871, "c": 5.106}, "sites": [["Cs", "2a", 0.75, 0.25, 0], ["Re", "2c", 0.25, 0.25, 0.3856], ["F", "8i", 0.25, 0.0467, 0.583], ["F", "8j", 0.1068, 0.1068, 0.1816]], "relaxed_in": "r²SCAN", "starting_structure": "a calculated one from the Materials Project"}, "values": {"sites": {"Cs": {"Vzz_1e21_V_per_m2": 7.05, "asymmetry": 0.0, "isotope": "133Cs", "quadrupole_coupling_size_MHz": 0.584, "highest_NQR_line_MHz": 0.125}, "Re": {"Vzz_1e21_V_per_m2": 23.9, "asymmetry": 0.0, "Vzz_axis": "along c", "isotope": "187Re", "quadrupole_coupling_size_MHz": 1121, "highest_NQR_line_MHz": 336}, "F1": {"Vzz_1e21_V_per_m2": 18.3, "asymmetry": 0.41}, "F2": {"Vzz_1e21_V_per_m2": 18.1, "asymmetry": 0.3}}}, "ground_state": {"method": "r²SCAN", "program": "dft", "energy_above_hull_meV_per_atom": 0, "magnetic_order": "none"}, "notes_on_the_results": {"notes": ["By Löwdin's projections, Re's d orbitals hold 4.02 electrons, and dxy + dx²−y² − (dxz + dyz)/2 − dz² is +0.03, with z along the axis of Vzz. These counts move charge from anions to cations, so they compare only between sites with like neighbours, and to about 0.03 electron. A positive imbalance makes Vzz more positive, but uneven p orbitals, which aren't counted, often outweigh it."]}, "run_times": {"this_property": ["r²SCAN single point with electric field gradients (20 atoms, 128 k-points, 800 eV cutoff): 39 s on 4 vCPUs (AMD EPYC).", "r²SCAN single point (20 atoms, 128 k-points): 23 s on 4 vCPUs (AMD EPYC).", "Together these used 4.1 vCPU-minutes."]}}